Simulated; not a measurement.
{"formula": "YScAsSe", "space_group": "R3m", "property": "relaxed structure and formation energy", "method": {"name": "r²SCAN", "program": "dft", "known_error": "On compounds other than oxides and halides in our tests, it missed measured formation enthalpies by 0.06 eV per atom and volumes by 1.6% on average. Its competing phases and elements may have used any of our builds. Put on one zero, their energies agreed within 0.13 meV per atom in nine of ten, but about one magnetic run in fifty ended in another state."}, "notes": ["A learned potential took the relaxation's first steps, and DFT finished it. No distortion of lower symmetry was looked for, except any that an order of spins or orbitals brings, so the crystal may be unstable against one.", "The hull is built from a list of measured and predicted phases of these elements, in the same method. Most of those were relaxed by a learned potential and then loosely by DFT, which in a few left the potential's cell as it was.", "In our tests the cohesive energies of 22 transition metals missed by 0.4 eV per atom on average, and a compound carries its elements' errors in proportion.", "The states at the Fermi level are averaged over about 0.1 eV.", "Our list of phases has no other structure of this formula, so none was compared."], "values": {"formation_energy_eV_per_atom": -1.792, "energy_above_hull_meV_per_atom": 84, "cohesive_energy_eV_per_atom": 5.18, "band_gap_eV": 0.0, "states_at_fermi_level_per_eV_per_atom": 0.59, "unenhanced_sommerfeld_coefficient_mJ_per_K2_per_mol_of_atoms": 1.38, "density_g_per_cm3": 5.27, "volume_Å3_per_atom": 22.68, "magnetic_order": "none", "list_of_orders": [{"order": "parallel spins", "energy_meV_per_magnetic_atom": -6.6}, {"order": "no moments", "energy_meV_per_magnetic_atom": 0}], "dimensions_of_bonding": 3, "is_polar": true, "nearest_neighbours_Å": {"Sc–As": 2.67, "Y–As": 2.84, "Sc–Se": 2.86}, "neighbours": {"Y": "3 As at 2.84 Å, 3 Se at 2.98 Å and 1 Sc at 3.70 Å [YAs₃Se₃ trigonal prism]", "Sc": "3 As at 2.67 Å, 3 Se at 2.86 Å and 1 Y at 3.70 Å [ScAs₃Se₃ octahedron, angles 86 to 94°]", "As": "3 Sc at 2.67 Å and 3 Y at 2.84 Å", "Se": "3 Sc at 2.86 Å and 3 Y at 2.98 Å"}, "shortest_distances_of_other_pairs_Å": {"Y–Y": 3.92, "Sc–Sc": 3.92}, "lowest_mixture_of_other_formulas": [{"formula": "Sc2AsSe", "space_group": "P6_3/mmc", "share_of_atoms": 0.5, "formation_energy_eV_per_atom": -1.767, "structure_is_from": "Alexandria"}, {"formula": "Y2AsSe", "space_group": "R-3m", "share_of_atoms": 0.5, "formation_energy_eV_per_atom": -1.984, "structure_is_by_analogy": true}], "energy_above_that_mixture_meV_per_atom": 84}, "structure": {"cell": {"a": 3.916, "c": 20.497}, "sites": [["Y", "3a", 0, 0, 0], ["Sc", "3a", 0, 0, 0.1803], ["As", "3a", 0, 0, 0.5826], ["Se", "3a", 0, 0, 0.7617]], "relaxed_in": "r²SCAN", "before_relaxation": {"source": "a calculated one from the Alexandria database", "space_group": "R3m", "cell": {"a": 3.927, "c": 20.547}, "sites": [["Y", "3a", 0, 0, 0], ["Sc", "3a", 0, 0, 0.1798], ["As", "3a", 0, 0, 0.5824], ["Se", "3a", 0, 0, 0.7615]]}}, "notes_on_the_results": {"notes": ["Through its 3 As and 3 Se, Y shares a face with 1 Sc, edges with 6 Y and 3 Sc, and corners with 9 Sc. Through its 3 As and 3 Se, Sc shares a face with 1 Y, edges with 3 Y and 6 Sc, and corners with 9 Y.", "The formation energy is relative to hcp Y (ferromagnetic in r²SCAN, unlike the real metal; the moments lower that metal by about 40 meV per Y atom), hcp Sc (ferromagnetic in r²SCAN, unlike the real metal; the moments lower that metal by about 40 meV per Sc atom), black As (not its usual form) and trigonal Se.", "This is the lowest state found from six collinear starts. The list's distances and energies, per Y, are from rougher runs with fewer k-points, on the structure relaxed from parallel spins. With the two compared states relaxed and with the full k-points, the lowest of them loses its moments."]}, "run_times": {"relaxation_and_ground_state": ["The learned potential PET-MAD, first guess at the structure, which DFT may not use (4 atoms): 8 s on 4 vCPUs (AMD EPYC).", "r²SCAN single point, 8 runs: from 9 s (4 atoms, 392 k-points, light settings) to 99 s (8 atoms, 196 k-points, spin-polarised, light settings) on 4 vCPUs (Intel Xeon), summing to 4.0 min.", "r²SCAN relaxation, 4 runs (4 atoms, 500 k-points, spin-polarised): from 32 s (2 steps) to 57 s (5 steps) on 4 vCPUs (Intel Xeon), summing to 2.8 min.", "r²SCAN relaxation (4 atoms, 2,916 k-points, 5 steps): 24 s on 16 vCPUs (Intel Xeon).", "r²SCAN single point with band energies (4 atoms, 500 k-points, bands at 266 k-points): 16 s on 4 vCPUs (Intel Xeon).", "Together these used 35 vCPU-minutes."]}}